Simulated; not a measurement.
{"formula": "BaCaFeN2", "space_group": "C2/m", "property": "electronic permittivity and Born charges", "method": {"name": "HSE06 perturbation theory, with the ions held, on the structure from r²SCAN, in its magnetic order", "program": "dft", "known_error": "In our tests of HSE06 on 15 magnetic insulators, beside four in which it gave no value or didn't finish, the electronic permittivity was typically 6% from the measured one, and no crystal's mean error was much over 10%, except in two compounds of Eu, whose values were 20 and 51% too high."}, "notes": ["The indices and the reflectance, at normal incidence, hold well below the gap and above the vibrations, and the polarisability is by Clausius and Mossotti's relation. A single permittivity is a mean over directions, and the single index and the reflectance follow from the mean electronic permittivity. The principal indices are listed lowest first, and the birefringence is their spread.", "Tensors have x along a and y in the plane of a and b, and a Born tensor is that of the atom at its site's listed position, with a row for each direction of the field. An element's sites are numbered in the structure's order.", "The structure's stability wasn't tested in HSE06.", "The remaining notes are on the crystal's structure and ground state.", "r²SCAN can choose the wrong magnetic order, or give one to a crystal that really has none.", "r²SCAN puts the magnetic metals Cr, Fe and Co too low in energy beside many of their compounds, so this crystal's energy above the hull may be too high."], "caution": "Some of these results are doubtful; see the notes after them.", "structure": {"cell": {"a": 12.514, "b": 4.984, "c": 8.276, "beta": 130.36}, "sites": [["Ba", "4i", 0.0765, 0, 0.3562], ["Ca", "4i", 0.3089, 0, 0.1631], ["Fe", "4i", 0.3745, 0, 0.8845], ["N", "4i", 0.1919, 0, 0.784], ["N", "4i", 0.4917, 0, 0.8177]], "relaxed_in": "r²SCAN", "starting_structure": "a calculated one, made by putting other elements into a structure from the Materials Project or the Crystallography Open Database and relaxing it with the learned potential PET-OMat"}, "values": {"electronic_permittivity": 6.37, "refractive_index": 2.52, "principal_refractive_indices": [2.367, 2.5, 2.695], "birefringence": 0.328, "reflectance_below_the_gap": 0.187, "electronic_polarisability_Å3_per_formula_unit": 15.1, "electronic_permittivity_tensor": [[6.91, 0, 0.49], [0, 5.6, 0], [0.49, 0, 6.6]], "born_charges_e": [{"site": "Ba", "mean": 2.56, "tensor": [[2.49, 0, 0.3], [0, 2.5, 0], [0.18, 0, 2.68]]}, {"site": "Ca", "mean": 2.27, "tensor": [[2.42, 0, -0.25], [0, 2.55, 0], [-0.14, 0, 1.83]]}, {"site": "Fe", "mean": 0.09, "tensor": [[1.94, 0, 0.17], [0, -1.81, 0], [0.39, 0, 0.13]]}, {"site": "N1", "mean": -2.73, "tensor": [[-3.95, 0, -0.63], [0, -1.6, 0], [-0.86, 0, -2.66]]}, {"site": "N2", "mean": -2.18, "tensor": [[-2.91, 0, 0.4], [0, -1.64, 0], [0.44, 0, -1.98]]}]}, "ground_state": {"method": "r²SCAN", "program": "dft", "energy_above_hull_meV_per_atom": 35, "magnetic_order": "antiferromagnetic"}, "notes_on_the_results": {"notes": ["Where the gap without exact exchange is narrow or closed, as it is here, HSE06's electronic permittivity can be far off.", "The remaining notes are on the crystal's structure and ground state.", "Without a U, the gap in r²SCAN of a compound with moments on an open d shell can be several times too narrow."]}, "run_times": {"this_property": ["HSE06 single point (20 atoms, 24 k-points, spin-polarised): 1.9 min on 16 vCPUs (Intel Xeon).", "HSE06 DFPT permittivity and Born charges with their ground state (20 atoms, 24 k-points, further k-points of its own for the field's response, spin-polarised): 14 min on 32 vCPUs (Intel Xeon).", "Together these used 8.2 vCPU-hours."]}}